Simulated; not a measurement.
{"formula": "LaHfTaO6", "space_group": "P-31c", "property": "band gap", "method": {"name": "HSE06, without phonons or spin–orbit coupling, but for the values that name the coupling", "program": "dft"}, "notes": ["The change that spin–orbit coupling makes to the gap is from HSE06 made self-consistent with it."], "structure": {"cell": {"a": 5.393, "c": 10.236}, "sites": [["La", "2b", 0, 0, 0], ["Hf", "2c", "1/3", "2/3", 0.25], ["Ta", "2d", "2/3", "1/3", 0.25], ["O", "12i", 0.0122, 0.3745, 0.6424]], "relaxed_in": "r²SCAN", "starting_structure": "a calculated one from the Alexandria database"}, "values": {"band_gap_eV": 6.02, "gap_type": "direct", "valence_top_at": "M", "conduction_bottom_at": "M", "least_direct_gap_eV": 6.02, "band_gap_with_spin_orbit_eV": 5.98, "least_direct_gap_with_spin_orbit_eV": 5.98}, "ground_state": {"method": "r²SCAN", "program": "dft", "energy_above_hull_meV_per_atom": 49, "band_gap_eV": 4.87, "band_gap_with_spin_orbit_eV": 4.81, "magnetic_order": "none"}, "notes_on_the_results": {"on_the_method": {"known_error": "In our tests on 35 oxides of early transition metals to which it gave over 4 eV, HSE06's gap was always wider than the measured one, mostly an edge of absorption, by 1.0 eV on average."}}, "run_times": {"this_property": ["HSE06 single point with band energies, 2 runs (18 atoms, bands at 2 k-points): 19 s (18 k-points) and 28 s (32 k-points) on 16 vCPUs (AMD EPYC).", "HSE06+SOC single point with band energies (18 atoms, 18 k-points, bands at 2 k-points): 85 s on 32 vCPUs (AMD EPYC).", "Together these used 58 vCPU-minutes."]}}